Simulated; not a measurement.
{"formula": "PdAgZn14", "space_group": "P4/mmm", "property": "plasma frequency and Fermi velocity", "method": {"name": "r²SCAN", "program": "The DFT code and BoltzTraP2 26.3.1", "known_error": "In our tests on 28 metals, its plasma frequencies missed the measured ones by 13% in the median and were mostly too high, most of all in the magnets Fe and FeSn, at 1.7 and 2.6 times the measured."}, "notes": ["BoltzTraP2 interpolated the bands from 3888 irreducible k-points. The sums over the Fermi surface are at 300 K, without spin–orbit coupling. The plasma frequency is Drude's, unscreened. All electrons are taken to have one mean free path λ, which isn't calculated. Correlations that make electrons heavier are left out."], "structure": {"cell": {"a": 5.436, "c": 7.675}, "sites": [["Pd", "1a", 0, 0, 0], ["Ag", "1c", 0.5, 0.5, 0], ["Zn", "1b", 0, 0, 0.5], ["Zn", "1d", 0.5, 0.5, 0.5], ["Zn", "2e", 0, 0.5, 0.5], ["Zn", "2f", 0, 0.5, 0], ["Zn", "8r", 0.2472, 0.2472, 0.2559]], "relaxed_in": "r²SCAN", "starting_structure": "a calculated one from the Alexandria database"}, "values": {"plasma_frequency_eV": 7.58, "rms_fermi_velocity_1e5_m_per_s": 10.5, "resistivity_times_mean_free_path_1e-16_ohm_m2": 9.95, "lowest_plasma_frequency_eV": 7.13, "highest_plasma_frequency_eV": 7.8, "resistivity_times_mean_free_path_along_best_axis_1e-16_ohm_m2": 9.58, "resistivity_times_mean_free_path_along_worst_axis_1e-16_ohm_m2": 10.8}, "ground_state": {"method": "r²SCAN", "program": "dft", "energy_above_hull_meV_per_atom": 46, "magnetic_order": "none"}, "notes_on_the_results": {"notes": ["The plasma frequency is 7.80 eV in the ab plane and 7.13 along c, with a root mean square of 7.58. On their own k-mesh, these sums have 0.28 states per eV and atom at the Fermi level.", "The resistivity times λ is 9.58 × 10⁻¹⁶ Ω m² in the ab plane and 10.8 along c, with a harmonic mean of 9.95."]}, "run_times": {"this_property": ["r²SCAN single point with band energies, 13 runs (16 atoms, 245 k-points): from 7 s (bands at 48 k-points) to 49 s (bands at 1,296 k-points) on 16 vCPUs, summing to 6.3 min.", "BoltzTraP2, band interpolation and Boltzmann transport, 5 runs (16 atoms, 6 bands): from 12 s (245 irreducible k-points) to 33 s (1,520 irreducible k-points) on 4 vCPUs (AMD EPYC), summing to 91 s.", "BoltzTraP2, band interpolation and Boltzmann transport (16 atoms, 6 bands, 3,888 irreducible k-points): 81 s on 32 vCPUs (AMD EPYC).", "Together these used 2.5 vCPU-hours."]}}